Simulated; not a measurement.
{"formula": "NbAl3", "space_group": "I4/mmm", "property": "core-level shift in X-ray photoemission", "of": {"line": "Nb 3d", "reference": "niobium, in space group 229"}, "method": {"name": "r²SCAN without spin–orbit coupling, with a core electron lifted to the Fermi level on one atom in a supercell of 36 atoms, and the valence electrons relaxed (ΔSCF). Our own script subtracts the reference crystal's result", "program": "VASP 6.6.1", "known_error": "In our tests on 43 lines of metals it missed the measured shifts by 0.3 eV on average, and Pd's and Pt's in intermetallics were about 0.6 too high."}, "notes": ["A positive shift is a higher binding energy than the reference's. The initial-state part is from the level's depth in the ground state, and the screening part is positive where the hole is screened less well than in the reference. Satellites, vibrations and surfaces are left out.", "The level's depth is from the crystal's own cell, and the screening part from two runs of the supercell with the same settings, with the hole and without. There the hole's atom is a species of its own, and the others may have softer PAW files.", "The reference was calculated at its measured structure."], "structure": {"cell": {"a": 3.834, "c": 8.578}, "sites": [["Nb", "2a", 0, 0, 0], ["Al", "2b", 0, 0, 0.5], ["Al", "4d", 0, 0.5, 0.25]], "relaxed_in": "r²SCAN", "starting_structure": "a calculated one from the Materials Project"}, "values": {"binding_energy_from_the_fermi_level_eV": 202.8, "binding_energy_shift_eV": 0.5, "initial_state_part_eV": 0.36, "screening_part_eV": 0.14, "counted_from": "the Fermi level", "reference_counted_from": "the Fermi level"}, "ground_state": {"method": "r²SCAN", "program": "our DFT code", "energy_above_hull_meV_per_atom": 0, "magnetic_order": "none"}, "run_times": {"this_property": ["VASP, r²SCAN ground state with its core levels, 2 runs: 19 s (1 atom, 23×23×23 k-mesh) and 34 s (4 atoms, 3,456 k-points) on 16 vCPUs (AMD EPYC).", "VASP, r²SCAN ΔSCF core-level binding energy from a ground state and a core-hole run, 2 runs: 7.2 min (27 atoms, 4×4×4 k-mesh) and 9.6 min (36 atoms, 45 k-points) on 16 vCPUs (AMD EPYC).", "Together these used 4.7 vCPU-hours.", "Its runs, timed or not, include those on its reference."]}}